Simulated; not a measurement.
{"step": "CH3CH* → CH3C* + H*", "face": "CoAl(110)", "about": "Part of a network of reactions for the thermal atomic layer deposition of CoAl on itself. The slab was cut from the crystal at rev-vdW-DF2's lattice (a = 2.839 Å), and is 6.2 Å thick, with its lowest 50% of atoms held and Al and Co outermost. It's the face that NiAl and RhAl have lowest in rev-vdW-DF2, and its surface energy is 5% above that of CoAl's own lowest, (210), at the middle of the film's range of chemical potentials. In rev-vdW-DF2's tests of this slab with Cl, CO and an adatom, a finer k-mesh than the energies' moved an energy of adsorption by up to 0.02 eV (0.8%), a wider cell (where the site was the same) by 0.006 eV (0.3%), and more held layers by 0.04 eV (1.9%), where the percentages are of those energies' mean size. The clean slab has no moment in rev-vdW-DF2, but r²SCAN+rVV10 has a magnetic state that is 41 meV an atom lower, which isn't used.", "method": "Plane-wave PAW DFT in our DFT code. rev-vdW-DF2 made the structures and vibrations, from starts that learned potentials proposed, and r²SCAN+rVV10, optB88-vdW and RPBE are single points on those structures. optB88-vdW is close kin to rev-vdW-DF2, so their agreement shows little, and RPBE has no dispersion, so it binds large fragments too weakly. A star marks what is adsorbed. Each fragment is alone in its cell on a clean face, where a film that grows is crowded and rough. Energies are electronic, with no zero-point energy unless they say so. The slab is Al32Co32, with its lowest 32 atoms held, in a cell of 0.91 nm² by 22.5 Å, with a dipole correction. Its k-mesh is 2×2 shifted for structures and 3×3 shifted for energies, which are extrapolated from a Gaussian smearing of 0.2 eV. Each energy had a search for lower electronic states. rev-vdW-DF2's also tested for a magnet, and the other methods have spin only where it found one. Wavenumbers are with the slab held still, so by the reduced mass the stretch of a bond to one of its atoms is too low, by up to about half where that atom is much the lighter. Reactants and products are each at their lowest found, and apart, from runs that aren't among those timed here. Atoms count as bonded within 1.22 times the sum of their covalent radii plus 0.1 Å, and hollows of different stacking aren't told apart.", "search": "The learned potential PET-MAD began 18 scans and 40 guesses with the bonds half made, and refined the lowest, which it also tried at 24 other places. Another learned potential climbed from 32 copies of the lowest tops. DFT tried 3 of the lowest paths, and a lower one may exist. Moves between sites and conformers are taken to be faster than the step. One calculator jumped between all these structures, which is the likely cause of any warning on its trajectory's energy.", "known_errors": ["Against 15 barriers of small molecules on Ru, Rh, Ir and NiAl, derived from measurements (three are those of functionals that match molecular beams, one of them RPBE), the mean absolute error was 0.41 eV (46% of the mean size) in rev-vdW-DF2, 0.50 (55%) in r²SCAN+rVV10, 0.35 (39%) in optB88-vdW and 0.16 (18%) in RPBE. On average rev-vdW-DF2 put the 7 from the gas 0.56 eV (77%) too low, the 5 splittings on the surface 0.29 eV (31%) too low and the 3 recombinations 0.28 eV (22%) too high. In rev-vdW-DF2, 29 differences between them of over 0.2 eV (0.87 on average) were 58% off, and 86% had the right sign. So rev-vdW-DF2 missed our pass mark (0.2 eV and 25%, with differences under 50% off and 85% right in sign). RPBE met it. Trends between faces are barely tested. No measured case had a halogen, a precursor or a large ligand, or was on Mo or a silicide.", "A random 162 steps were searched again on PET-MAD alone, about three times as hard and from another seed. In rev-vdW-DF2 its top was over 0.1 eV lower (about 14% of a typical barrier) in 24, and that much higher in 11. Only 10 of the lower ones were converged saddles that lead to the products, and those were at most 0.5 eV lower.", "As a test of the program alone, VASP made r²SCAN+rVV10 single points on the same structures for 1099 steps of smaller fragments without spin. Its barriers differed from our DFT code's by a mean 0.004 eV (0.6% of their mean size), and by at most 0.03."], "outcome": "The top is a saddle that was converged on DFT's forces, with a negative curvature along its mode. DFT relaxations from its two sides gave the structures before and after it. Those could stop at 0.05 eV/Å, so either may be a shelf and no true minimum.", "top_above_the_reactants_eV": {"rev-vdW-DF2": 0.0, "r²SCAN+rVV10": 0.01, "optB88-vdW": 0.01, "RPBE": 0.01, "range": "0.01 eV, of values near zero (0.01 eV without RPBE)"}, "reaction_energy_eV": {"rev-vdW-DF2": -0.79, "r²SCAN+rVV10": -0.79, "optB88-vdW": -0.79, "RPBE": -0.77, "range": "0.02 eV, 3% of their mean size (0.00 eV without RPBE)", "signs": "agree"}, "rates": {"about": "By transition-state theory, at kT/h over the highest in free energy of the top and the two sides, with no tunnelling, diffusion or count of equivalent paths. Where two fragments meet, a constant is per site, and is to be multiplied by both coverages. The adsorbate's atoms vibrate harmonically on a rigid slab, with imaginary modes and those under 50 cm⁻¹ raised to that, which understates the entropy of what is loosely bound.", "°C": [200, 300, 400], "forward": {"rev-vdW-DF2_zero_point_change_to_the_top_eV": -0.04, "rev-vdW-DF2_prefactor_over_the_top_at_300_°C_per_s": "4.5e+12", "log10_rate_constant_per_s": {"rev-vdW-DF2": [13.0, 13.0, 13.0], "r²SCAN+rVV10": [13.0, 13.0, 12.9], "optB88-vdW": [13.0, 12.9, 12.9], "RPBE": [12.9, 12.9, 12.9], "range": [0.1, 0.1, 0.1], "range_without_RPBE": [0.0, 0.1, 0.1]}}, "backward": {"rev-vdW-DF2_zero_point_change_to_the_top_eV": 0.02, "rev-vdW-DF2_prefactor_over_the_top_at_300_°C_per_s": "2.9e+12", "log10_rate_constant_per_s": {"rev-vdW-DF2": [3.7, 5.3, 6.4], "r²SCAN+rVV10": [3.7, 5.3, 6.3], "optB88-vdW": [3.7, 5.2, 6.3], "RPBE": [3.9, 5.5, 6.5], "range": [0.2, 0.3, 0.2], "range_without_RPBE": [0.0, 0.1, 0.1]}}}, "in_rev-vdW-DF2": {"apart": {"CH3CH*": "C to 2 Al and 2 Co; H to 1 Co", "CH3C*": "C to 2 Al and 2 Co", "H*": "H to 2 Co"}, "along_the_path": {"before": {"eV_against_the_top_on_the_structures_mesh": 0.0, "parting_C1–H2_Å": 1.29, "bonded": "C to 2 Al and 2 Co; H to 1 Co"}, "top": {"eV_against_the_top_on_the_structures_mesh": 0.0, "parting_C1–H2_Å": 1.4, "bonded": "C to 2 Al and 2 Co; H to 1 Co"}, "after": {"eV_against_the_top_on_the_structures_mesh": -0.72, "parting_C1–H2_Å": 2.81, "bonded": "C to 2 Al and 2 Co; H to 2 Co"}}, "at_the_top": {"bonds_to_the_slab_Å": {"C1–Co(s)": [1.84, 1.9], "C1–Al(s)": [2.46, 2.5], "H2–Co(s)": [1.52]}, "own_bonds_Å": {"C1–H2": 1.4, "C1–C3": 1.51, "C3–H4": 1.1, "C3–H5": 1.1, "C3–H6": 1.1}, "bader_charge_e": -0.66, "bader_charges_e": {"C1": -0.74, "H2": -0.03, "C3": 0.03, "H4": 0.03, "H5": 0.03, "H6": 0.03}, "work_function_eV": {"clean": 5.0, "with_it": 4.43}, "d_band_centre_of_the_bonded_atoms_when_clean_eV": -0.72, "largest_move_of_a_slab_atom_Å": 0.18, "wavenumbers_cm-1": "278i 71 139 247 301 398 426 608 939 1021 1077 1328 1402 1418 2008 2902 2949 3028", "structure_Å": "C1 0.00 0.00 1.24; H2 0.76 1.16 1.43; C3 -0.16 -0.25 2.72; H4 0.83 -0.35 3.20; H5 -0.74 -1.16 2.92; H6 -0.66 0.61 3.20; Al(s) -1.75 1.25 -0.03; Al(s) 1.73 -1.21 -0.03; Co(s) -0.73 -1.00 -0.12; Co(s) 0.77 1.12 -0.08"}}, "run_times": ["a search for a fragment's poses with the learned potential PET-MAD (70 atoms): 140 s on 16 vCPUs (AMD EPYC).", "a search for a step's saddles with the learned potential PET-MAD (70 atoms): 709 s on 16 vCPUs (AMD EPYC).", "rev-vdW-DF2 search for a saddle and its ends in our DFT code, with the learned potential PET-MAD choosing the steps, 2 runs (70 atoms): 536 to 541 s each on 16 vCPUs (AMD EPYC).", "rev-vdW-DF2 relaxation of a slab in our DFT code (64 atoms): 17 s on 16 vCPUs (AMD EPYC).", "rev-vdW-DF2 single point on a slab in our DFT code, with a search for lower electronic states, 3 runs (64 to 70 atoms): 11 to 389 s each on 16 vCPUs (AMD EPYC).", "r²SCAN+rVV10 single point on a slab in our DFT code, with a search for lower electronic states, 2 runs (64 to 70 atoms): 62 to 102 s each on 16 vCPUs (AMD EPYC).", "optB88-vdW single point on a slab in our DFT code, with a search for lower electronic states, 2 runs (64 to 70 atoms): 23 to 55 s each on 16 vCPUs (AMD EPYC, Intel Xeon).", "RPBE single point on a slab in our DFT code, with a search for lower electronic states, 2 runs (64 to 70 atoms): 15 to 29 s each on 16 vCPUs (AMD EPYC).", "searches for saddles and their ends with a learned potential, and not DFT (70 atoms): 20 s on one shared H100.", "rev-vdW-DF2 force constants of an adsorbate by finite differences in our DFT code (70 atoms): 401 s on 16 vCPUs (AMD EPYC)."]}